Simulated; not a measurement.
{"series": "Ga on the Hf site of amorphous HfO₂ in a stack of amorphous HfO₂ on amorphous InGaZn₄O₇, by its depth at interface 2, amorphous InGaZn₄O₇ over amorphous HfO₂", "what_changes": "its depth, and with it the local bonds and strain, and the potential of any built-in field, which in a glass is an accident of this small cell", "about": "These values are gathered from the members' own records, and the series may have further members that aren't given here. A pair of members is compared in the methods that have both. The methods disagree on it if two put it in opposite orders, each by more than any stated margin, and it's otherwise too close to tell if one is within that margin. Signs are counted likewise. A percentage is null where the mean size is within the margin. Agreement between methods doesn't show that they're right.", "quantities": [{"quantity": "the level +2/+1, in eV over the valence edge of amorphous InGaZn₄O₇", "methods_and_checks": ["Plane-wave PAW DFT, with waves that fade out about a cutoff of 510 eV and end at 561, the one k-point (¼, ¼, ¼) and 0.01 eV of Gaussian smearing. The meta-GGA r²SCAN and the screened hybrid HSE06 each relaxed all the atoms, at a fixed lattice. Each cell is a periodic stack of 200 to 350 atoms or so, and a charge's images are corrected for in a model of layered dielectrics. Each charge has the lowest form that a search found near that site with the charge kept at the defect. Where a level lies outside the stack's gap, one of its charges is only metastable, and may lie several eV over a form that gives its carrier to the bands. A layer's band edges are calculated apart, in the same functional on a k-mesh, and lined up by the potential at its inner atoms. They are the bulk material's, and lack a thin layer's confinement, though a monolayer's are those of the lone sheet. A crystal's have r²SCAN's shift from spin–orbit coupling, which nothing else has, and a glass's lie in the tails of its bands. Against 10 measured levels of dangling bonds at Si and SiC under SiO₂, HSE06 was 0.58 eV off on average (28% of the gap). That failed our check, as it did no better between like cases than predicting no change. On Si its +1/0 levels were on average 0.31 eV too low (28%), and its 0/−1 levels 0.13 eV too high (12%). On SiC those of a C adatom over a second-layer C, which may not be the measured centre, were 2.01 eV too high (62%). Against 46 measured levels of main-group defects in bulk crystals, placed in the middle of such stacks' channels, HSE06 gave a value for 43, and was 0.13 eV off on average (7% of the gap). That missed our marks, but beat predicting no change between like cases. Against 24 measured levels of transition metals placed likewise, HSE06 was 0.18 eV off on average (13% of the gap). That passed our check. Against 9 measured levels in insulators, which are less surely assigned, HSE06 gave a value for 7, and was 0.54 eV off on average (8% of the insulator's calculated gap), mostly too low. That missed our marks, but beat predicting no change between like cases. Against 36 measured valence offsets at insulators, HSE06 was 0.73 eV off on average (36% of their size), mostly too low. That missed our marks, but beat predicting no change between like cases. HSE06's isotropic hyperfine couplings were a median of 22% from 9 measured ones. That missed our marks, but beat predicting no change between like cases."], "members": [{"member": "6.0 Å into the amorphous HfO₂ from interface 2, amorphous InGaZn₄O₇ over amorphous HfO₂ (at Hf156, which was bonded to six O)", "note": "In HSE06's charge +2 and +1 the stack's own anions have bonded to each other (O125–O185 and O213–O258), which takes two holes. A level that makes such a bond may be the stack's own, and the search reaches it beside only some defects. In HSE06's charge +3 the atoms that have moved or rebonded reach nearly or right across the cell, so that form may need its own periodic images. A cell of twice the area gave no check of it. In a cell of twice the area, charge 0 didn't stay at the defect or gave no result, so it may be bound only by the small cell.", "HSE06": 0.07, "HISS": 0.46, "TASK": -0.94, "r²SCAN": -0.83}, {"member": "2.1 Å into the amorphous HfO₂ from interface 2, amorphous InGaZn₄O₇ over amorphous HfO₂ (at Hf147, which was bonded to eight O)", "note": "In charge −1 the atoms ended in different forms in HSE06 and r²SCAN, so part of their difference is one of structure. In HSE06's charge +2 and +1 the stack's own anions have bonded to each other (O202–O231), which takes two holes. A level that makes such a bond may be the stack's own, and the search reaches it beside only some defects.", "HSE06": 1.14, "HISS": 1.56, "TASK": 0.2, "r²SCAN": 0.25}], "agreement": {"margin": 0.05, "HISS against HSE06": {"on_each_member's_sign": {"agree": 2, "disagree": 0}, "on_each_pair's_order": {"agree": 1, "disagree": 0}, "mean_difference": 0.405, "mean_absolute_difference_as_percent_of_the_mean_size": 66.9, "mean_absolute_difference_in_changes_between_members_as_percent_of_their_mean_size": 2.8}, "TASK against HSE06": {"on_each_member's_sign": {"agree": 1, "disagree": 1}, "on_each_pair's_order": {"agree": 1, "disagree": 0}, "mean_difference": -0.975, "mean_absolute_difference_as_percent_of_the_mean_size": 161.2, "mean_absolute_difference_in_changes_between_members_as_percent_of_their_mean_size": 6.5}, "r²SCAN against HSE06": {"on_each_member's_sign": {"agree": 1, "disagree": 1}, "on_each_pair's_order": {"agree": 1, "disagree": 0}, "mean_difference": -0.895, "mean_absolute_difference_as_percent_of_the_mean_size": 147.9, "mean_absolute_difference_in_changes_between_members_as_percent_of_their_mean_size": 0.9}}}, {"quantity": "the level +1/0, in eV over the valence edge of amorphous InGaZn₄O₇", "methods_and_checks": ["Plane-wave PAW DFT, with waves that fade out about a cutoff of 510 eV and end at 561, the one k-point (¼, ¼, ¼) and 0.01 eV of Gaussian smearing. The meta-GGA r²SCAN and the screened hybrid HSE06 each relaxed all the atoms, at a fixed lattice. Each cell is a periodic stack of 200 to 350 atoms or so, and a charge's images are corrected for in a model of layered dielectrics. Each charge has the lowest form that a search found near that site with the charge kept at the defect. Where a level lies outside the stack's gap, one of its charges is only metastable, and may lie several eV over a form that gives its carrier to the bands. A layer's band edges are calculated apart, in the same functional on a k-mesh, and lined up by the potential at its inner atoms. They are the bulk material's, and lack a thin layer's confinement, though a monolayer's are those of the lone sheet. A crystal's have r²SCAN's shift from spin–orbit coupling, which nothing else has, and a glass's lie in the tails of its bands. Against 10 measured levels of dangling bonds at Si and SiC under SiO₂, HSE06 was 0.58 eV off on average (28% of the gap). That failed our check, as it did no better between like cases than predicting no change. On Si its +1/0 levels were on average 0.31 eV too low (28%), and its 0/−1 levels 0.13 eV too high (12%). On SiC those of a C adatom over a second-layer C, which may not be the measured centre, were 2.01 eV too high (62%). Against 46 measured levels of main-group defects in bulk crystals, placed in the middle of such stacks' channels, HSE06 gave a value for 43, and was 0.13 eV off on average (7% of the gap). That missed our marks, but beat predicting no change between like cases. Against 24 measured levels of transition metals placed likewise, HSE06 was 0.18 eV off on average (13% of the gap). That passed our check. Against 9 measured levels in insulators, which are less surely assigned, HSE06 gave a value for 7, and was 0.54 eV off on average (8% of the insulator's calculated gap), mostly too low. That missed our marks, but beat predicting no change between like cases. Against 36 measured valence offsets at insulators, HSE06 was 0.73 eV off on average (36% of their size), mostly too low. That missed our marks, but beat predicting no change between like cases. HSE06's isotropic hyperfine couplings were a median of 22% from 9 measured ones. That missed our marks, but beat predicting no change between like cases."], "members": [{"member": "6.0 Å into the amorphous HfO₂ from interface 2, amorphous InGaZn₄O₇ over amorphous HfO₂ (at Hf156, which was bonded to six O)", "note": "In HSE06 these two charges are never the lowest together. In HSE06's charge +2 and +1 the stack's own anions have bonded to each other (O125–O185 and O213–O258), which takes two holes. A level that makes such a bond may be the stack's own, and the search reaches it beside only some defects. In HSE06's charge +3 the atoms that have moved or rebonded reach nearly or right across the cell, so that form may need its own periodic images. A cell of twice the area gave no check of it. In a cell of twice the area, charge 0 didn't stay at the defect or gave no result, so it may be bound only by the small cell.", "HSE06": 2.21, "HISS": 2.7, "TASK": 1.02, "r²SCAN": 1.08}, {"member": "2.1 Å into the amorphous HfO₂ from interface 2, amorphous InGaZn₄O₇ over amorphous HfO₂ (at Hf147, which was bonded to eight O)", "note": "In HSE06 these two charges are never the lowest together. In charge −1 the atoms ended in different forms in HSE06 and r²SCAN, so part of their difference is one of structure. In HSE06's charge +2 and +1 the stack's own anions have bonded to each other (O202–O231), which takes two holes. A level that makes such a bond may be the stack's own, and the search reaches it beside only some defects.", "HSE06": 2.45, "HISS": 3.0, "TASK": 1.25, "r²SCAN": 1.26}, {"member": "1.2 Å into the amorphous HfO₂ from interface 2, amorphous InGaZn₄O₇ over amorphous HfO₂ (at Hf180, which was bonded to six O)", "note": "In HSE06 these two charges are never the lowest together. In HSE06's charge +1 the stack's own anions have bonded to each other (O188–O197), which takes two holes. A level that makes such a bond may be the stack's own, and the search reaches it beside only some defects. A cell of twice the area moves HSE06's energy of charge −1 by +0.18 eV, so the values aren't converged to better than that.", "HSE06": 1.54, "HISS": 1.88, "TASK": 0.55}, {"member": "0.4 Å into the amorphous HfO₂ from interface 2, amorphous InGaZn₄O₇ over amorphous HfO₂ (at Hf148, which was bonded to seven O)", "note": "In HSE06 these two charges are never the lowest together. In charge 0 the atoms ended in different forms in HSE06 and r²SCAN, so part of their difference is one of structure. In HSE06's charge +1 the stack's own anions have bonded to each other (O188–O197), which takes two holes. A level that makes such a bond may be the stack's own, and the search reaches it beside only some defects.", "HSE06": 2.03, "HISS": 2.5, "TASK": 0.93, "r²SCAN": 0.85}], "agreement": {"margin": 0.05, "HISS against HSE06": {"on_each_member's_sign": {"agree": 4, "disagree": 0}, "on_each_pair's_order": {"agree": 6, "disagree": 0}, "mean_difference": 0.463, "mean_absolute_difference_as_percent_of_the_mean_size": 22.5, "mean_absolute_difference_in_changes_between_members_as_percent_of_their_mean_size": 22.3}, "TASK against HSE06": {"on_each_member's_sign": {"agree": 4, "disagree": 0}, "on_each_pair's_order": {"agree": 6, "disagree": 0}, "mean_difference": -1.12, "mean_absolute_difference_as_percent_of_the_mean_size": 54.4, "mean_absolute_difference_in_changes_between_members_as_percent_of_their_mean_size": 24.7}, "r²SCAN against HSE06": {"on_each_member's_sign": {"agree": 3, "disagree": 0}, "on_each_pair's_order": {"agree": 3, "disagree": 0}, "mean_difference": -1.17, "mean_absolute_difference_as_percent_of_the_mean_size": 52.3, "mean_absolute_difference_in_changes_between_members_as_percent_of_their_mean_size": 14.3}}}, {"quantity": "the level +1/−1, in eV over the valence edge of amorphous InGaZn₄O₇", "methods_and_checks": ["Plane-wave PAW DFT, with waves that fade out about a cutoff of 510 eV and end at 561, the one k-point (¼, ¼, ¼) and 0.01 eV of Gaussian smearing. The meta-GGA r²SCAN and the screened hybrid HSE06 each relaxed all the atoms, at a fixed lattice. Each cell is a periodic stack of 200 to 350 atoms or so, and a charge's images are corrected for in a model of layered dielectrics. Each charge has the lowest form that a search found near that site with the charge kept at the defect. Where a level lies outside the stack's gap, one of its charges is only metastable, and may lie several eV over a form that gives its carrier to the bands. A layer's band edges are calculated apart, in the same functional on a k-mesh, and lined up by the potential at its inner atoms. They are the bulk material's, and lack a thin layer's confinement, though a monolayer's are those of the lone sheet. A crystal's have r²SCAN's shift from spin–orbit coupling, which nothing else has, and a glass's lie in the tails of its bands. Against 10 measured levels of dangling bonds at Si and SiC under SiO₂, HSE06 was 0.58 eV off on average (28% of the gap). That failed our check, as it did no better between like cases than predicting no change. On Si its +1/0 levels were on average 0.31 eV too low (28%), and its 0/−1 levels 0.13 eV too high (12%). On SiC those of a C adatom over a second-layer C, which may not be the measured centre, were 2.01 eV too high (62%). Against 46 measured levels of main-group defects in bulk crystals, placed in the middle of such stacks' channels, HSE06 gave a value for 43, and was 0.13 eV off on average (7% of the gap). That missed our marks, but beat predicting no change between like cases. Against 24 measured levels of transition metals placed likewise, HSE06 was 0.18 eV off on average (13% of the gap). That passed our check. Against 9 measured levels in insulators, which are less surely assigned, HSE06 gave a value for 7, and was 0.54 eV off on average (8% of the insulator's calculated gap), mostly too low. That missed our marks, but beat predicting no change between like cases. Against 36 measured valence offsets at insulators, HSE06 was 0.73 eV off on average (36% of their size), mostly too low. That missed our marks, but beat predicting no change between like cases. HSE06's isotropic hyperfine couplings were a median of 22% from 9 measured ones. That missed our marks, but beat predicting no change between like cases."], "members": [{"member": "6.0 Å into the amorphous HfO₂ from interface 2, amorphous InGaZn₄O₇ over amorphous HfO₂ (at Hf156, which was bonded to six O)", "note": "In HSE06's charge +2 and +1 the stack's own anions have bonded to each other (O125–O185 and O213–O258), which takes two holes. A level that makes such a bond may be the stack's own, and the search reaches it beside only some defects. In HSE06's charge +3 the atoms that have moved or rebonded reach nearly or right across the cell, so that form may need its own periodic images. A cell of twice the area gave no check of it. In a cell of twice the area, charge 0 didn't stay at the defect or gave no result, so it may be bound only by the small cell.", "HSE06": 1.76, "HISS": 2.26, "TASK": 0.66, "r²SCAN": 0.79}, {"member": "2.1 Å into the amorphous HfO₂ from interface 2, amorphous InGaZn₄O₇ over amorphous HfO₂ (at Hf147, which was bonded to eight O)", "note": "In charge −1 the atoms ended in different forms in HSE06 and r²SCAN, so part of their difference is one of structure. In HSE06's charge +2 and +1 the stack's own anions have bonded to each other (O202–O231), which takes two holes. A level that makes such a bond may be the stack's own, and the search reaches it beside only some defects.", "HSE06": 1.87, "HISS": 2.34, "TASK": 0.96, "r²SCAN": 0.92}, {"member": "1.2 Å into the amorphous HfO₂ from interface 2, amorphous InGaZn₄O₇ over amorphous HfO₂ (at Hf180, which was bonded to six O)", "note": "In HSE06's charge +1 the stack's own anions have bonded to each other (O188–O197), which takes two holes. A level that makes such a bond may be the stack's own, and the search reaches it beside only some defects. A cell of twice the area moves HSE06's energy of charge −1 by +0.18 eV, so the values aren't converged to better than that.", "HSE06": 1.27, "HISS": 1.65, "TASK": 0.4}, {"member": "0.4 Å into the amorphous HfO₂ from interface 2, amorphous InGaZn₄O₇ over amorphous HfO₂ (at Hf148, which was bonded to seven O)", "note": "In charge 0 the atoms ended in different forms in HSE06 and r²SCAN, so part of their difference is one of structure. In HSE06's charge +1 the stack's own anions have bonded to each other (O188–O197), which takes two holes. A level that makes such a bond may be the stack's own, and the search reaches it beside only some defects.", "HSE06": 1.58, "HISS": 2.05, "TASK": 0.5, "r²SCAN": 0.61}], "agreement": {"margin": 0.05, "HISS against HSE06": {"on_each_member's_sign": {"agree": 4, "disagree": 0}, "on_each_pair's_order": {"agree": 6, "disagree": 0}, "mean_difference": 0.455, "mean_absolute_difference_as_percent_of_the_mean_size": 28.1, "mean_absolute_difference_in_changes_between_members_as_percent_of_their_mean_size": 18.2}, "TASK against HSE06": {"on_each_member's_sign": {"agree": 4, "disagree": 0}, "on_each_pair's_order": {"agree": 6, "disagree": 0}, "mean_difference": -0.99, "mean_absolute_difference_as_percent_of_the_mean_size": 61.1, "mean_absolute_difference_in_changes_between_members_as_percent_of_their_mean_size": 43.4}, "r²SCAN against HSE06": {"on_each_member's_sign": {"agree": 3, "disagree": 0}, "on_each_pair's_order": {"agree": 3, "disagree": 0}, "mean_difference": -0.963, "mean_absolute_difference_as_percent_of_the_mean_size": 55.5, "mean_absolute_difference_in_changes_between_members_as_percent_of_their_mean_size": 6.9}}}, {"quantity": "the level 0/−1, in eV over the valence edge of amorphous InGaZn₄O₇", "methods_and_checks": ["Plane-wave PAW DFT, with waves that fade out about a cutoff of 510 eV and end at 561, the one k-point (¼, ¼, ¼) and 0.01 eV of Gaussian smearing. The meta-GGA r²SCAN and the screened hybrid HSE06 each relaxed all the atoms, at a fixed lattice. Each cell is a periodic stack of 200 to 350 atoms or so, and a charge's images are corrected for in a model of layered dielectrics. Each charge has the lowest form that a search found near that site with the charge kept at the defect. Where a level lies outside the stack's gap, one of its charges is only metastable, and may lie several eV over a form that gives its carrier to the bands. A layer's band edges are calculated apart, in the same functional on a k-mesh, and lined up by the potential at its inner atoms. They are the bulk material's, and lack a thin layer's confinement, though a monolayer's are those of the lone sheet. A crystal's have r²SCAN's shift from spin–orbit coupling, which nothing else has, and a glass's lie in the tails of its bands. Against 10 measured levels of dangling bonds at Si and SiC under SiO₂, HSE06 was 0.58 eV off on average (28% of the gap). That failed our check, as it did no better between like cases than predicting no change. On Si its +1/0 levels were on average 0.31 eV too low (28%), and its 0/−1 levels 0.13 eV too high (12%). On SiC those of a C adatom over a second-layer C, which may not be the measured centre, were 2.01 eV too high (62%). Against 46 measured levels of main-group defects in bulk crystals, placed in the middle of such stacks' channels, HSE06 gave a value for 43, and was 0.13 eV off on average (7% of the gap). That missed our marks, but beat predicting no change between like cases. Against 24 measured levels of transition metals placed likewise, HSE06 was 0.18 eV off on average (13% of the gap). That passed our check. Against 9 measured levels in insulators, which are less surely assigned, HSE06 gave a value for 7, and was 0.54 eV off on average (8% of the insulator's calculated gap), mostly too low. That missed our marks, but beat predicting no change between like cases. Against 36 measured valence offsets at insulators, HSE06 was 0.73 eV off on average (36% of their size), mostly too low. That missed our marks, but beat predicting no change between like cases. HSE06's isotropic hyperfine couplings were a median of 22% from 9 measured ones. That missed our marks, but beat predicting no change between like cases."], "members": [{"member": "6.0 Å into the amorphous HfO₂ from interface 2, amorphous InGaZn₄O₇ over amorphous HfO₂ (at Hf156, which was bonded to six O)", "note": "In HSE06 these two charges are never the lowest together. In HSE06's charge +2 and +1 the stack's own anions have bonded to each other (O125–O185 and O213–O258), which takes two holes. A level that makes such a bond may be the stack's own, and the search reaches it beside only some defects. In HSE06's charge +3 the atoms that have moved or rebonded reach nearly or right across the cell, so that form may need its own periodic images. A cell of twice the area gave no check of it. In a cell of twice the area, charge 0 didn't stay at the defect or gave no result, so it may be bound only by the small cell.", "HSE06": 1.31, "HISS": 1.82, "TASK": 0.29, "r²SCAN": 0.5}, {"member": "2.1 Å into the amorphous HfO₂ from interface 2, amorphous InGaZn₄O₇ over amorphous HfO₂ (at Hf147, which was bonded to eight O)", "note": "In HSE06 these two charges are never the lowest together. In charge −1 the atoms ended in different forms in HSE06 and r²SCAN, so part of their difference is one of structure. In HSE06's charge +2 and +1 the stack's own anions have bonded to each other (O202–O231), which takes two holes. A level that makes such a bond may be the stack's own, and the search reaches it beside only some defects.", "HSE06": 1.3, "HISS": 1.68, "TASK": 0.67, "r²SCAN": 0.57}, {"member": "1.2 Å into the amorphous HfO₂ from interface 2, amorphous InGaZn₄O₇ over amorphous HfO₂ (at Hf180, which was bonded to six O)", "note": "In HSE06 these two charges are never the lowest together. In HSE06's charge +1 the stack's own anions have bonded to each other (O188–O197), which takes two holes. A level that makes such a bond may be the stack's own, and the search reaches it beside only some defects. A cell of twice the area moves HSE06's energy of charge −1 by +0.18 eV, so the values aren't converged to better than that.", "HSE06": 1.01, "HISS": 1.42, "TASK": 0.26, "r²SCAN": 0.28}, {"member": "0.4 Å into the amorphous HfO₂ from interface 2, amorphous InGaZn₄O₇ over amorphous HfO₂ (at Hf148, which was bonded to seven O)", "note": "In HSE06 these two charges are never the lowest together. In charge 0 the atoms ended in different forms in HSE06 and r²SCAN, so part of their difference is one of structure. In HSE06's charge +1 the stack's own anions have bonded to each other (O188–O197), which takes two holes. A level that makes such a bond may be the stack's own, and the search reaches it beside only some defects.", "HSE06": 1.13, "HISS": 1.6, "TASK": 0.07, "r²SCAN": 0.38}], "agreement": {"margin": 0.05, "HISS against HSE06": {"on_each_member's_sign": {"agree": 4, "disagree": 0}, "on_each_pair's_order": {"agree": 5, "disagree": 0, "too_close_to_tell": 1}, "mean_difference": 0.443, "mean_absolute_difference_as_percent_of_the_mean_size": 37.3, "mean_absolute_difference_in_changes_between_members_as_percent_of_their_mean_size": 42.1}, "TASK against HSE06": {"on_each_member's_sign": {"agree": 4, "disagree": 0}, "on_each_pair's_order": {"agree": 3, "disagree": 1, "too_close_to_tell": 2}, "mean_difference": -0.865, "mean_absolute_difference_as_percent_of_the_mean_size": 72.8, "mean_absolute_difference_in_changes_between_members_as_percent_of_their_mean_size": 145.8}, "r²SCAN against HSE06": {"on_each_member's_sign": {"agree": 4, "disagree": 0}, "on_each_pair's_order": {"agree": 5, "disagree": 0, "too_close_to_tell": 1}, "mean_difference": -0.755, "mean_absolute_difference_as_percent_of_the_mean_size": 63.6, "mean_absolute_difference_in_changes_between_members_as_percent_of_their_mean_size": 24.3}}}, {"quantity": "the formation energy of charge +2, in eV, with atoms exchanged with their elements and the Fermi level at the valence edge of amorphous InGaZn₄O₇", "methods_and_checks": ["Plane-wave PAW DFT, with waves that fade out about a cutoff of 510 eV and end at 561, the one k-point (¼, ¼, ¼) and 0.01 eV of Gaussian smearing. The meta-GGA r²SCAN and the screened hybrid HSE06 each relaxed all the atoms, at a fixed lattice. Each cell is a periodic stack of 200 to 350 atoms or so, and a charge's images are corrected for in a model of layered dielectrics. Each charge has the lowest form that a search found near that site with the charge kept at the defect. Where a level lies outside the stack's gap, one of its charges is only metastable, and may lie several eV over a form that gives its carrier to the bands. A layer's band edges are calculated apart, in the same functional on a k-mesh, and lined up by the potential at its inner atoms. They are the bulk material's, and lack a thin layer's confinement, though a monolayer's are those of the lone sheet. A crystal's have r²SCAN's shift from spin–orbit coupling, which nothing else has, and a glass's lie in the tails of its bands. Against 10 measured levels of dangling bonds at Si and SiC under SiO₂, HSE06 was 0.58 eV off on average (28% of the gap). That failed our check, as it did no better between like cases than predicting no change. On Si its +1/0 levels were on average 0.31 eV too low (28%), and its 0/−1 levels 0.13 eV too high (12%). On SiC those of a C adatom over a second-layer C, which may not be the measured centre, were 2.01 eV too high (62%). Against 46 measured levels of main-group defects in bulk crystals, placed in the middle of such stacks' channels, HSE06 gave a value for 43, and was 0.13 eV off on average (7% of the gap). That missed our marks, but beat predicting no change between like cases. Against 24 measured levels of transition metals placed likewise, HSE06 was 0.18 eV off on average (13% of the gap). That passed our check. Against 9 measured levels in insulators, which are less surely assigned, HSE06 gave a value for 7, and was 0.54 eV off on average (8% of the insulator's calculated gap), mostly too low. That missed our marks, but beat predicting no change between like cases. Against 36 measured valence offsets at insulators, HSE06 was 0.73 eV off on average (36% of their size), mostly too low. That missed our marks, but beat predicting no change between like cases. HSE06's isotropic hyperfine couplings were a median of 22% from 9 measured ones. That missed our marks, but beat predicting no change between like cases."], "members": [{"member": "6.0 Å into the amorphous HfO₂ from interface 2, amorphous InGaZn₄O₇ over amorphous HfO₂ (at Hf156, which was bonded to six O)", "note": "In HSE06's charge +2 and +1 the stack's own anions have bonded to each other (O125–O185 and O213–O258), which takes two holes. A level that makes such a bond may be the stack's own, and the search reaches it beside only some defects. In HSE06's charge +3 the atoms that have moved or rebonded reach nearly or right across the cell, so that form may need its own periodic images. A cell of twice the area gave no check of it. In a cell of twice the area, charge 0 didn't stay at the defect or gave no result, so it may be bound only by the small cell.", "HSE06": 4.8, "HISS": 4.28, "r²SCAN": 6.81}, {"member": "2.1 Å into the amorphous HfO₂ from interface 2, amorphous InGaZn₄O₇ over amorphous HfO₂ (at Hf147, which was bonded to eight O)", "note": "In charge −1 the atoms ended in different forms in HSE06 and r²SCAN, so part of their difference is one of structure. In HSE06's charge +2 and +1 the stack's own anions have bonded to each other (O202–O231), which takes two holes. A level that makes such a bond may be the stack's own, and the search reaches it beside only some defects.", "HSE06": 3.72, "HISS": 3.22, "r²SCAN": 5.75}], "agreement": {"margin": 0.05, "all methods": {"on_each_member's_sign": {"agree": 2, "disagree": 0}, "on_each_pair's_order": {"agree": 1, "disagree": 0}}, "HISS against HSE06": {"on_each_member's_sign": {"agree": 2, "disagree": 0}, "on_each_pair's_order": {"agree": 1, "disagree": 0}, "mean_difference": -0.51, "mean_absolute_difference_as_percent_of_the_mean_size": 12.0, "mean_absolute_difference_in_changes_between_members_as_percent_of_their_mean_size": 1.9}, "r²SCAN against HSE06": {"on_each_member's_sign": {"agree": 2, "disagree": 0}, "on_each_pair's_order": {"agree": 1, "disagree": 0}, "mean_difference": 2.02, "mean_absolute_difference_as_percent_of_the_mean_size": 47.4, "mean_absolute_difference_in_changes_between_members_as_percent_of_their_mean_size": 1.9}}}, {"quantity": "the formation energy of charge +1, in eV, with atoms exchanged with their elements and the Fermi level at the valence edge of amorphous InGaZn₄O₇", "methods_and_checks": ["Plane-wave PAW DFT, with waves that fade out about a cutoff of 510 eV and end at 561, the one k-point (¼, ¼, ¼) and 0.01 eV of Gaussian smearing. The meta-GGA r²SCAN and the screened hybrid HSE06 each relaxed all the atoms, at a fixed lattice. Each cell is a periodic stack of 200 to 350 atoms or so, and a charge's images are corrected for in a model of layered dielectrics. Each charge has the lowest form that a search found near that site with the charge kept at the defect. Where a level lies outside the stack's gap, one of its charges is only metastable, and may lie several eV over a form that gives its carrier to the bands. A layer's band edges are calculated apart, in the same functional on a k-mesh, and lined up by the potential at its inner atoms. They are the bulk material's, and lack a thin layer's confinement, though a monolayer's are those of the lone sheet. A crystal's have r²SCAN's shift from spin–orbit coupling, which nothing else has, and a glass's lie in the tails of its bands. Against 10 measured levels of dangling bonds at Si and SiC under SiO₂, HSE06 was 0.58 eV off on average (28% of the gap). That failed our check, as it did no better between like cases than predicting no change. On Si its +1/0 levels were on average 0.31 eV too low (28%), and its 0/−1 levels 0.13 eV too high (12%). On SiC those of a C adatom over a second-layer C, which may not be the measured centre, were 2.01 eV too high (62%). Against 46 measured levels of main-group defects in bulk crystals, placed in the middle of such stacks' channels, HSE06 gave a value for 43, and was 0.13 eV off on average (7% of the gap). That missed our marks, but beat predicting no change between like cases. Against 24 measured levels of transition metals placed likewise, HSE06 was 0.18 eV off on average (13% of the gap). That passed our check. Against 9 measured levels in insulators, which are less surely assigned, HSE06 gave a value for 7, and was 0.54 eV off on average (8% of the insulator's calculated gap), mostly too low. That missed our marks, but beat predicting no change between like cases. Against 36 measured valence offsets at insulators, HSE06 was 0.73 eV off on average (36% of their size), mostly too low. That missed our marks, but beat predicting no change between like cases. HSE06's isotropic hyperfine couplings were a median of 22% from 9 measured ones. That missed our marks, but beat predicting no change between like cases."], "members": [{"member": "6.0 Å into the amorphous HfO₂ from interface 2, amorphous InGaZn₄O₇ over amorphous HfO₂ (at Hf156, which was bonded to six O)", "note": "In HSE06's charge +2 and +1 the stack's own anions have bonded to each other (O125–O185 and O213–O258), which takes two holes. A level that makes such a bond may be the stack's own, and the search reaches it beside only some defects. In HSE06's charge +3 the atoms that have moved or rebonded reach nearly or right across the cell, so that form may need its own periodic images. A cell of twice the area gave no check of it. In a cell of twice the area, charge 0 didn't stay at the defect or gave no result, so it may be bound only by the small cell.", "HSE06": 4.87, "HISS": 4.74, "r²SCAN": 5.98}, {"member": "2.1 Å into the amorphous HfO₂ from interface 2, amorphous InGaZn₄O₇ over amorphous HfO₂ (at Hf147, which was bonded to eight O)", "note": "In charge −1 the atoms ended in different forms in HSE06 and r²SCAN, so part of their difference is one of structure. In HSE06's charge +2 and +1 the stack's own anions have bonded to each other (O202–O231), which takes two holes. A level that makes such a bond may be the stack's own, and the search reaches it beside only some defects.", "HSE06": 4.85, "HISS": 4.79, "r²SCAN": 6.0}, {"member": "1.2 Å into the amorphous HfO₂ from interface 2, amorphous InGaZn₄O₇ over amorphous HfO₂ (at Hf180, which was bonded to six O)", "note": "In HSE06's charge +1 the stack's own anions have bonded to each other (O188–O197), which takes two holes. A level that makes such a bond may be the stack's own, and the search reaches it beside only some defects. A cell of twice the area moves HSE06's energy of charge −1 by +0.18 eV, so the values aren't converged to better than that.", "HSE06": 5.17, "HISS": 5.18}, {"member": "0.4 Å into the amorphous HfO₂ from interface 2, amorphous InGaZn₄O₇ over amorphous HfO₂ (at Hf148, which was bonded to seven O)", "note": "In charge 0 the atoms ended in different forms in HSE06 and r²SCAN, so part of their difference is one of structure. In HSE06's charge +1 the stack's own anions have bonded to each other (O188–O197), which takes two holes. A level that makes such a bond may be the stack's own, and the search reaches it beside only some defects.", "HSE06": 5.57, "HISS": 5.54, "r²SCAN": 6.66}], "agreement": {"margin": 0.05, "all methods": {"on_each_member's_sign": {"agree": 4, "disagree": 0}, "on_each_pair's_order": {"agree": 5, "disagree": 0, "too_close_to_tell": 1}}, "HISS against HSE06": {"on_each_member's_sign": {"agree": 4, "disagree": 0}, "on_each_pair's_order": {"agree": 5, "disagree": 0, "too_close_to_tell": 1}, "mean_difference": -0.0525, "mean_absolute_difference_as_percent_of_the_mean_size": 1.1, "mean_absolute_difference_in_changes_between_members_as_percent_of_their_mean_size": 18.3}, "r²SCAN against HSE06": {"on_each_member's_sign": {"agree": 3, "disagree": 0}, "on_each_pair's_order": {"agree": 2, "disagree": 0, "too_close_to_tell": 1}, "mean_difference": 1.12, "mean_absolute_difference_as_percent_of_the_mean_size": 21.9, "mean_absolute_difference_in_changes_between_members_as_percent_of_their_mean_size": 8.3}}}, {"quantity": "the formation energy of charge 0, in eV, with atoms exchanged with their elements", "methods_and_checks": ["Plane-wave PAW DFT, with waves that fade out about a cutoff of 510 eV and end at 561, the one k-point (¼, ¼, ¼) and 0.01 eV of Gaussian smearing. The meta-GGA r²SCAN and the screened hybrid HSE06 each relaxed all the atoms, at a fixed lattice. Each cell is a periodic stack of 200 to 350 atoms or so, and a charge's images are corrected for in a model of layered dielectrics. Each charge has the lowest form that a search found near that site with the charge kept at the defect. Where a level lies outside the stack's gap, one of its charges is only metastable, and may lie several eV over a form that gives its carrier to the bands. A layer's band edges are calculated apart, in the same functional on a k-mesh, and lined up by the potential at its inner atoms. They are the bulk material's, and lack a thin layer's confinement, though a monolayer's are those of the lone sheet. A crystal's have r²SCAN's shift from spin–orbit coupling, which nothing else has, and a glass's lie in the tails of its bands. Against 10 measured levels of dangling bonds at Si and SiC under SiO₂, HSE06 was 0.58 eV off on average (28% of the gap). That failed our check, as it did no better between like cases than predicting no change. On Si its +1/0 levels were on average 0.31 eV too low (28%), and its 0/−1 levels 0.13 eV too high (12%). On SiC those of a C adatom over a second-layer C, which may not be the measured centre, were 2.01 eV too high (62%). Against 46 measured levels of main-group defects in bulk crystals, placed in the middle of such stacks' channels, HSE06 gave a value for 43, and was 0.13 eV off on average (7% of the gap). That missed our marks, but beat predicting no change between like cases. Against 24 measured levels of transition metals placed likewise, HSE06 was 0.18 eV off on average (13% of the gap). That passed our check. Against 9 measured levels in insulators, which are less surely assigned, HSE06 gave a value for 7, and was 0.54 eV off on average (8% of the insulator's calculated gap), mostly too low. That missed our marks, but beat predicting no change between like cases. Against 36 measured valence offsets at insulators, HSE06 was 0.73 eV off on average (36% of their size), mostly too low. That missed our marks, but beat predicting no change between like cases. HSE06's isotropic hyperfine couplings were a median of 22% from 9 measured ones. That missed our marks, but beat predicting no change between like cases."], "members": [{"member": "6.0 Å into the amorphous HfO₂ from interface 2, amorphous InGaZn₄O₇ over amorphous HfO₂ (at Hf156, which was bonded to six O)", "note": "In HSE06's charge +2 and +1 the stack's own anions have bonded to each other (O125–O185 and O213–O258), which takes two holes. A level that makes such a bond may be the stack's own, and the search reaches it beside only some defects. In HSE06's charge +3 the atoms that have moved or rebonded reach nearly or right across the cell, so that form may need its own periodic images. A cell of twice the area gave no check of it. In a cell of twice the area, charge 0 didn't stay at the defect or gave no result, so it may be bound only by the small cell.", "HSE06": 7.08, "HISS": 7.44, "r²SCAN": 7.06}, {"member": "2.1 Å into the amorphous HfO₂ from interface 2, amorphous InGaZn₄O₇ over amorphous HfO₂ (at Hf147, which was bonded to eight O)", "note": "In charge −1 the atoms ended in different forms in HSE06 and r²SCAN, so part of their difference is one of structure. In HSE06's charge +2 and +1 the stack's own anions have bonded to each other (O202–O231), which takes two holes. A level that makes such a bond may be the stack's own, and the search reaches it beside only some defects.", "HSE06": 7.3, "HISS": 7.79, "r²SCAN": 7.26}, {"member": "1.2 Å into the amorphous HfO₂ from interface 2, amorphous InGaZn₄O₇ over amorphous HfO₂ (at Hf180, which was bonded to six O)", "note": "In HSE06's charge +1 the stack's own anions have bonded to each other (O188–O197), which takes two holes. A level that makes such a bond may be the stack's own, and the search reaches it beside only some defects. A cell of twice the area moves HSE06's energy of charge −1 by +0.18 eV, so the values aren't converged to better than that.", "HSE06": 6.71, "HISS": 7.06, "r²SCAN": 6.68}, {"member": "0.4 Å into the amorphous HfO₂ from interface 2, amorphous InGaZn₄O₇ over amorphous HfO₂ (at Hf148, which was bonded to seven O)", "note": "In charge 0 the atoms ended in different forms in HSE06 and r²SCAN, so part of their difference is one of structure. In HSE06's charge +1 the stack's own anions have bonded to each other (O188–O197), which takes two holes. A level that makes such a bond may be the stack's own, and the search reaches it beside only some defects.", "HSE06": 7.61, "HISS": 8.04, "r²SCAN": 7.51}], "agreement": {"margin": 0.05, "all methods": {"on_each_member's_sign": {"agree": 4, "disagree": 0}, "on_each_pair's_order": {"agree": 6, "disagree": 0}}, "HISS against HSE06": {"on_each_member's_sign": {"agree": 4, "disagree": 0}, "on_each_pair's_order": {"agree": 6, "disagree": 0}, "mean_difference": 0.407, "mean_absolute_difference_as_percent_of_the_mean_size": 5.7, "mean_absolute_difference_in_changes_between_members_as_percent_of_their_mean_size": 16.8}, "r²SCAN against HSE06": {"on_each_member's_sign": {"agree": 4, "disagree": 0}, "on_each_pair's_order": {"agree": 6, "disagree": 0}, "mean_difference": -0.0475, "mean_absolute_difference_as_percent_of_the_mean_size": 0.7, "mean_absolute_difference_in_changes_between_members_as_percent_of_their_mean_size": 8.6}}}, {"quantity": "the formation energy of charge −1, in eV, with atoms exchanged with their elements and the Fermi level at the valence edge of amorphous InGaZn₄O₇", "methods_and_checks": ["Plane-wave PAW DFT, with waves that fade out about a cutoff of 510 eV and end at 561, the one k-point (¼, ¼, ¼) and 0.01 eV of Gaussian smearing. The meta-GGA r²SCAN and the screened hybrid HSE06 each relaxed all the atoms, at a fixed lattice. Each cell is a periodic stack of 200 to 350 atoms or so, and a charge's images are corrected for in a model of layered dielectrics. Each charge has the lowest form that a search found near that site with the charge kept at the defect. Where a level lies outside the stack's gap, one of its charges is only metastable, and may lie several eV over a form that gives its carrier to the bands. A layer's band edges are calculated apart, in the same functional on a k-mesh, and lined up by the potential at its inner atoms. They are the bulk material's, and lack a thin layer's confinement, though a monolayer's are those of the lone sheet. A crystal's have r²SCAN's shift from spin–orbit coupling, which nothing else has, and a glass's lie in the tails of its bands. Against 10 measured levels of dangling bonds at Si and SiC under SiO₂, HSE06 was 0.58 eV off on average (28% of the gap). That failed our check, as it did no better between like cases than predicting no change. On Si its +1/0 levels were on average 0.31 eV too low (28%), and its 0/−1 levels 0.13 eV too high (12%). On SiC those of a C adatom over a second-layer C, which may not be the measured centre, were 2.01 eV too high (62%). Against 46 measured levels of main-group defects in bulk crystals, placed in the middle of such stacks' channels, HSE06 gave a value for 43, and was 0.13 eV off on average (7% of the gap). That missed our marks, but beat predicting no change between like cases. Against 24 measured levels of transition metals placed likewise, HSE06 was 0.18 eV off on average (13% of the gap). That passed our check. Against 9 measured levels in insulators, which are less surely assigned, HSE06 gave a value for 7, and was 0.54 eV off on average (8% of the insulator's calculated gap), mostly too low. That missed our marks, but beat predicting no change between like cases. Against 36 measured valence offsets at insulators, HSE06 was 0.73 eV off on average (36% of their size), mostly too low. That missed our marks, but beat predicting no change between like cases. HSE06's isotropic hyperfine couplings were a median of 22% from 9 measured ones. That missed our marks, but beat predicting no change between like cases."], "members": [{"member": "6.0 Å into the amorphous HfO₂ from interface 2, amorphous InGaZn₄O₇ over amorphous HfO₂ (at Hf156, which was bonded to six O)", "note": "In HSE06's charge +2 and +1 the stack's own anions have bonded to each other (O125–O185 and O213–O258), which takes two holes. A level that makes such a bond may be the stack's own, and the search reaches it beside only some defects. In HSE06's charge +3 the atoms that have moved or rebonded reach nearly or right across the cell, so that form may need its own periodic images. A cell of twice the area gave no check of it. In a cell of twice the area, charge 0 didn't stay at the defect or gave no result, so it may be bound only by the small cell.", "HSE06": 8.39, "HISS": 9.26, "r²SCAN": 7.56}, {"member": "2.1 Å into the amorphous HfO₂ from interface 2, amorphous InGaZn₄O₇ over amorphous HfO₂ (at Hf147, which was bonded to eight O)", "note": "In charge −1 the atoms ended in different forms in HSE06 and r²SCAN, so part of their difference is one of structure. In HSE06's charge +2 and +1 the stack's own anions have bonded to each other (O202–O231), which takes two holes. A level that makes such a bond may be the stack's own, and the search reaches it beside only some defects.", "HSE06": 8.6, "HISS": 9.47, "r²SCAN": 7.84}, {"member": "1.2 Å into the amorphous HfO₂ from interface 2, amorphous InGaZn₄O₇ over amorphous HfO₂ (at Hf180, which was bonded to six O)", "note": "In HSE06's charge +1 the stack's own anions have bonded to each other (O188–O197), which takes two holes. A level that makes such a bond may be the stack's own, and the search reaches it beside only some defects. A cell of twice the area moves HSE06's energy of charge −1 by +0.18 eV, so the values aren't converged to better than that.", "HSE06": 7.72, "HISS": 8.48, "r²SCAN": 6.97}, {"member": "0.4 Å into the amorphous HfO₂ from interface 2, amorphous InGaZn₄O₇ over amorphous HfO₂ (at Hf148, which was bonded to seven O)", "note": "In charge 0 the atoms ended in different forms in HSE06 and r²SCAN, so part of their difference is one of structure. In HSE06's charge +1 the stack's own anions have bonded to each other (O188–O197), which takes two holes. A level that makes such a bond may be the stack's own, and the search reaches it beside only some defects.", "HSE06": 8.73, "HISS": 9.64, "r²SCAN": 7.88}], "agreement": {"margin": 0.05, "all methods": {"on_each_member's_sign": {"agree": 4, "disagree": 0}, "on_each_pair's_order": {"agree": 5, "disagree": 0, "too_close_to_tell": 1}}, "HISS against HSE06": {"on_each_member's_sign": {"agree": 4, "disagree": 0}, "on_each_pair's_order": {"agree": 6, "disagree": 0}, "mean_difference": 0.853, "mean_absolute_difference_as_percent_of_the_mean_size": 10.2, "mean_absolute_difference_in_changes_between_members_as_percent_of_their_mean_size": 13.9}, "r²SCAN against HSE06": {"on_each_member's_sign": {"agree": 4, "disagree": 0}, "on_each_pair's_order": {"agree": 5, "disagree": 0, "too_close_to_tell": 1}, "mean_difference": -0.798, "mean_absolute_difference_as_percent_of_the_mean_size": 9.5, "mean_absolute_difference_in_changes_between_members_as_percent_of_their_mean_size": 11.4}}}]}